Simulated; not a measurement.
{"formula": "Ba3Pt7Sn2", "space_group": "R-3m", "property": "optical response and colour of a metal", "method": {"name": "r²SCAN", "program": "dft", "known_error": "In our tests on 21 metals, its reflectance near 633 nm missed the measured one by 4 percentage points in the median, but by 19 to 28 in copper, TiN and AuAl₂, and in an earlier test by 38 in VN."}, "notes": ["The spectrum is that of independent particles, without local fields or spin–orbit coupling. The free electrons' damping isn't calculated, but taken as 0.1 eV. The transitions between bands are smeared by 0.1 eV, and their lifetimes, which would smooth peaks and dips, are left out.", "A reflectance is a flat surface's at normal incidence, and the colour is that of its mirror reflection in daylight. They and ε are means over polarisations. The film is free-standing and has that mean ε, and the sunlight is AM1.5G. The sphere is far smaller than the wavelength, and a value for a range is a mean over photon energy.", "The lowest plasmon is taken as the first energy at which ε₁ rises through zero with an ε₂ under 2, or under 5 if that zero is sharp. The strongest peak of energy loss can lie far higher. Over 8 eV ε₁ often grazes zero, so the plasmon can be many eV wide, and another zero could have counted. Its energy hasn't been tested against measurement."], "values": {"unscreened_plasma_energy_of_free_electrons_eV": 3.48, "least_unscreened_plasma_energy_over_polarisations_eV": 2.44, "polarisation_of_plasmon_and_onset": "along c", "lowest_plasmon_eV": 11.32, "interband_onset_eV": null, "reflectance_percent": {"450 nm": 47, "550 nm": 53, "633 nm": 59, "650 nm": 60}, "permittivity_at_633_nm": {"ε1": -5.0, "ε2": 17}, "interband_ε2": {"0.5 eV": 54, "0.75 eV": 47, "1 eV": 40, "1.25 eV": 33, "1.5 eV": 26, "2 eV": 16, "3 eV": 10, "5 eV": 7.0}, "plasmonic_quality_−ε1/ε2_at_633_nm": 0.29, "colour_CIELAB": {"L*": 78, "a*": 3, "b*": 7, "C*": 7}, "sunlight_absorbed_by_an_opaque_piece_percent": 41, "daylight_through_a_10_nm_film_percent": 30, "width_of_hyperbolic_range_eV": 0.0, "absorption_of_a_small_sphere_in_water_um2_per_um3": {"400 to 700 nm": 20, "700 to 1350 nm": 4.5}, "mean_interband_ε2_from_800_to_2500_nm": 39}, "structure": {"cell": {"a": 5.86, "c": 26.443}, "sites": [["Ba", "3a", 0, 0, 0], ["Ba", "6c", 0, 0, 0.1424], ["Pt", "3b", 0, 0, 0.5], ["Pt", "18h", 0.1607, 0.8393, 0.4131], ["Sn", "6c", 0, 0, 0.3293]], "relaxed_in": "r²SCAN", "starting_structure": "a calculated one from the Alexandria database"}, "ground_state": {"method": "r²SCAN", "program": "dft", "energy_above_hull_meV_per_atom": 75, "magnetic_order": "none"}, "notes_on_the_results": {"notes": ["The free electrons' plasma energy is 3.48 eV (2.4 across c and 4.9 along c). The plasmon is given for light polarised along c, where the crystal conducts best. That polarisation's ε₁ first rises through zero at 4.70 eV, but with an ε₂ of 6.6 that is too damped to count as a plasmon. The lowest zero that is sharp, or has little loss, is the plasmon at 11.32 eV.", "For light polarised along c, the ε₂ of the transitions between bands is already over 1 at 0.3 eV, the lowest energy that is looked at, so no onset is given. A clear window, in which it stays under 1 just above the plasmon, is looked for only where the plasmon lies under 5 eV.", "At 633 nm, by axis, ε is −1.7 + 19i across c and −12 + 13i along c. Depending on the polarisation, it reflects 55% across c and 69% along c, a contrast of 14 points.", "The absorption of a small sphere of it in water has no strong, clear peak between 0.5 and 5 eV, but rises to 56 μm² per μm³ by 5 eV. The sphere's plasmon needs ε₁ near −3.5 and a small ε₂.", "From 0.40 eV to 1.62 eV, ε₁ is negative for one polarisation and positive for another, and that is the widest of several such stretches. But to count as hyperbolic it has to be larger in size than ε₂ in both, and no such range is 0.05 eV wide. Within that stretch it comes nearest at 0.56 eV, where ε is 19 + 44i across c and −64 + 89i along c."]}, "run_times": {"this_property": ["r²SCAN single point with independent-particle optics (12 atoms, 256 k-points, 218 bands, k·p interpolation between the k-points): 4.3 min on 4 vCPUs (Intel Xeon)."]}}